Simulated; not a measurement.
{"formula": "InSe", "space_group": "C2/m", "property": "phonon spectrum", "method": {"name": "harmonic phonons by finite displacements in r²SCAN+rVV10", "program": "The DFT code for the forces and phonopy 4.13 for the interpolation, with our own scripts for the force constants and sums", "known_error": "In our tests of r²SCAN on insulators without moments, the highest optical frequency at Γ, without any longitudinal shift, was typically 1.3% from the measured one (91 crystals) and the entropy at 298 K 1.2% (62), with nine in ten within about 6 and 4%, but one soft polar mode was 30% too low."}, "notes": ["The force constants are from frozen waves at 6 distinct wavevectors, on a superlattice that is at least 8 Å across.", "The LO–TO splitting is from Born charges and ε∞ found by perturbation theory with r²SCAN.", "The sums over the modes are given whether or not the crystal survives to each temperature, and leave out anharmonicity and thermal expansion.", "An instability between the calculated wavevectors could be missed, as could a weak one to a uniform strain.", "The Debye temperature is that of a Debye spectrum with the same mean frequency, and can lie far from the usual one, which rests on the sound waves.", "The dispersion's lines are in the reciprocal axes of the conventional cell, and run from Γ up to the wave that doubles the primitive cell. A point with * is interpolated, which is least sure for the lowest branches, and can make a real mode imaginary. At ζ = 0 the longitudinal modes have their shift for that direction. On a superlattice under 10 Å across, a low mode with * can be off by half or more, as one was in our test of HfVGe.", "Wavevectors q are in the reciprocal axes of the conventional cell.", "The remaining notes are on the crystal's structure and ground state.", "The gap in r²SCAN+rVV10 is typically 20 to 30% too narrow, by our tests."], "caution": "Some of these results are doubtful; see the notes after them.", "structure": {"cell": {"a": 11.752, "b": 4.106, "c": 4.711, "beta": 110.35}, "sites": [["In", "4i", 0.1131, 0, 0.4644], ["Se", "4i", 0.3424, 0, 0.8506]], "relaxed_in": "r²SCAN+rVV10", "starting_structure": "a calculated one from the Materials Project"}, "values": {"has_imaginary_modes": false, "highest_frequency_cm-1": 227, "optical_frequencies_at_gamma_cm-1": [61, 67, 143, 145, 151, 171, 171, 173, 220], "frequencies_at_zone_boundary_cm-1": {"q = (1, 0, 0)": [35, 44, 49, 64, 105, 113, 146, 164, 175, 179, 188, 221], "q = (1, 0, 1/2)": [36, 45, 52, 64, 99, 116, 166, 166, 167, 186, 191, 216], "q = (0, 0, 1/2)": [40, 48, 52, 56, 66, 137, 161, 164, 167, 168, 196, 227], "q = (1/2, 1/2, 1/2)": [44, 52, 58, 84, 87, 140, 155, 165, 167, 173, 185, 219], "q = (1/2, 1/2, 0)": [50, 53, 62, 92, 96, 136, 157, 164, 181, 182, 189, 220]}, "dispersion_cm-1": {"(ζ, 0, 0)": {"ζ = 0": [0, 0, 0, 61, 67, 143, 151, 163, 171, 173, 192, 220], "ζ = 1/4*": [13, 15, 31, 61, 67, 140, 150, 165, 172, 172, 193, 220], "ζ = 1/2*": [24, 28, 51, 66, 69, 133, 148, 166, 172, 173, 194, 219], "ζ = 3/4*": [32, 39, 52, 64, 91, 123, 147, 165, 175, 176, 191, 220], "ζ = 1": [35, 44, 49, 64, 105, 113, 146, 164, 175, 179, 188, 221]}, "(0, ζ, 0)": {"ζ = 0": [0, 0, 0, 61, 67, 143, 145, 171, 171, 173, 203, 220], "ζ = 1/4*": [33, 35, 57, 60, 91, 144, 146, 167, 170, 179, 200, 220], "ζ = 1/2*": [45, 58, 67, 80, 100, 146, 153, 164, 179, 183, 186, 222], "ζ = 3/4*": [32, 55, 69, 72, 98, 129, 157, 170, 172, 177, 185, 222], "ζ = 1": [35, 44, 49, 64, 105, 113, 146, 164, 175, 179, 188, 221]}, "(0, 0, ζ)": {"ζ = 0": [0, 0, 0, 61, 67, 143, 145, 151, 171, 173, 200, 220], "ζ = 1/8*": [15, 16, 21, 61, 67, 141, 148, 152, 171, 173, 199, 221], "ζ = 1/4*": [29, 30, 39, 59, 67, 139, 152, 156, 171, 172, 198, 224], "ζ = 3/8*": [37, 41, 51, 57, 66, 138, 157, 161, 169, 170, 197, 226], "ζ = 1/2": [40, 48, 52, 56, 66, 137, 161, 164, 167, 168, 196, 227]}}, "density_of_states": {"bin_width_cm-1": 20, "percent_of_modes": [0, 5, 17, 11, 8, 1, 6, 9, 23, 11, 3, 5]}, "mean_frequency_cm-1": 126, "mean_frequency_by_element_cm-1": {"In": 112, "Se": 141}, "debye_temperature_of_the_mean_frequency_K": 242, "widest_gap_cm-1": 9, "branch_groups": [{"branches": 11, "range_cm-1": [0, 203], "kinetic_energy_percent": {"Se": 52, "In": 48}}, {"branches": 1, "range_cm-1": [212, 227], "kinetic_energy_percent": {"In": 68, "Se": 32}}], "zero_point_energy_meV_per_atom": 23.5, "vibrational_free_energy_meV_per_atom": {"50 K": 22, "100 K": 16, "200 K": -11, "298 K": -48, "600 K": -208, "1000 K": -480}, "vibrational_entropy_J_per_K_mol_atoms": {"50 K": 7.2, "100 K": 17.5, "200 K": 32.1, "298 K": 41.5, "600 K": 58.6, "1000 K": 71.3}, "isochoric_heat_capacity_J_per_K_mol_atoms": {"50 K": 10.7, "100 K": 18.6, "200 K": 23.0, "298 K": 24.0, "600 K": 24.7, "1000 K": 24.9}, "isochoric_specific_heat_at_298_K_J_per_g_K": 0.248, "mean_on_site_force_constant_N_per_m": {"In": 112, "Se": 105}, "rms_displacement_along_one_axis_at_298_K_Å": {"In": 0.125, "Se": 0.116}, "rms_displacement_along_one_axis_at_0_K_Å": {"In": 0.044, "Se": 0.045}, "rms_displacement_by_axis_at_298_K_Å": {"In": {"a": 0.094, "b": 0.118, "c": 0.15}, "Se": {"a": 0.116, "b": 0.109, "c": 0.126}}}, "measured": ["Measured on InSe (hexagonal): Debye temperature 190 K.", "Measured on InSe (P63/mmc): heat capacity 49.42 J/(mol K) (298.15 K, adiabatic calorimetry).", "Measured on InSe (phase not stated): heat capacity 12.023 cal/(mol K) (298 K).", "Measured on InSe (phase not stated): heat capacity 49.75 J/(mol K) (298.15 K).", "Measured on InSe (γ (3R), R3m): highest zone-centre phonon 225 cm⁻¹ (single crystal, A1 nonpolar mode, Raman scattering).", "Measured on InSe (gamma (layered), R3m): highest zone-centre phonon 227 cm⁻¹ (Raman).", "Measured on InSe (phase not stated): standard entropy 19.5 cal/(mol K) (298 K).", "Measured on InSe (R3m): standard entropy 82.2 J/(mol K) (298.15 K, adiabatic calorimetry)."], "ground_state": {"method": "r²SCAN+rVV10", "program": "dft", "energy_above_hull_meV_per_atom": 14, "magnetic_order": "none"}, "notes_on_the_results": {"notes": ["The optical frequencies at Γ are without the shift of the longitudinal modes, which takes none above the highest.", "The zone's boundary is listed only where a wave doubles the cell. The softest mode there has 64% of its kinetic energy on In and 36% on Se, and moves the atoms mostly along b. In moves furthest.", "The displacements are rough, since they rest on long waves that slide layers, chains or molecules past one another.", "The remaining notes are on the crystal's structure and ground state.", "The crystal lies 14 meV per atom above another structure of this formula, one from the Materials Project in space group R3m."]}, "run_times": {"this_property": ["r²SCAN+rVV10 single point, 19 runs: from 9 s (4 atoms, 256 k-points) to 28 s (8 atoms, 128 k-points) on 4 vCPUs (AMD EPYC), summing to 6.2 min.", "r²SCAN+rVV10 single point, 14 runs (8 atoms, 128 k-points): 7 to 11 s each on 16 vCPUs (AMD EPYC), summing to 2.2 min.", "r²SCAN DFPT permittivity and Born charges with their ground state (4 atoms, 147 k-points, 784-point k-mesh for the density and further k-points of its own for the field's response): 30 s on 16 vCPUs (AMD EPYC).", "phonopy, phonon spectrum and thermal properties from given force constants (4 atoms): 2 s on 4 vCPUs (Intel Xeon).", "phonopy, phonon density of states from given force constants (4 atoms): 2 s on 4 vCPUs (AMD EPYC).", "phonopy, phonon dispersion from given force constants (4 atoms): 2 s on 4 vCPUs (AMD EPYC).", "Together these used 68 vCPU-minutes."]}}